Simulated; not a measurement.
{"formula": "La6Bi2AsTe3", "space_group": "C2/m", "property": "plasma frequency and Fermi velocity", "method": {"name": "r²SCAN+rVV10", "program": "The DFT code and BoltzTraP2 26.3.1", "known_error": "In our tests on 28 metals, its plasma frequencies missed the measured ones by 13% in the median and were mostly too high, most of all in the magnets Fe and FeSn, at 1.7 and 2.6 times the measured."}, "notes": ["BoltzTraP2 interpolated the bands from 8493 irreducible k-points. The sums over the Fermi surface are at 300 K, without spin–orbit coupling. The plasma frequency is Drude's, unscreened. All electrons are taken to have one mean free path λ, which isn't calculated. Correlations that make electrons heavier are left out."], "structure": {"cell": {"a": 19.947, "b": 4.567, "c": 9.177, "beta": 103.19}, "sites": [["La", "4i", 0.157, 0, 0.0789], ["La", "4i", 0.1663, 0, 0.5828], ["La", "4i", 0.4989, 0, 0.2276], ["Bi", "4i", 0.3339, 0, 0.6667], ["As", "2a", 0, 0, 0], ["Te", "2c", 0, 0, 0.5], ["Te", "4i", 0.3299, 0, 0.1647]], "relaxed_in": "r²SCAN+rVV10", "starting_structure": "a calculated one from the Alexandria database"}, "values": {"plasma_frequency_eV": 2.8, "rms_fermi_velocity_1e5_m_per_s": 4.78, "resistivity_times_mean_free_path_1e-16_ohm_m2": 31.5, "lowest_plasma_frequency_eV": 2.46, "highest_plasma_frequency_eV": 3.04, "resistivity_times_mean_free_path_along_best_axis_1e-16_ohm_m2": 27.1, "resistivity_times_mean_free_path_along_worst_axis_1e-16_ohm_m2": 39.9}, "ground_state": {"method": "r²SCAN+rVV10", "program": "dft", "energy_above_hull_meV_per_atom": 13, "magnetic_order": "none"}, "notes_on_the_results": {"notes": ["The plasma frequency is 3.04 eV at 9° from a, 2.88 along b and 2.46 at 9° from the normal to the ab plane, with a root mean square of 2.80. On their own k-mesh, these sums have 0.45 states per eV and atom at the Fermi level.", "The resistivity times λ is 27.1 × 10⁻¹⁶ Ω m² at 7° from a, 30.2 along b and 39.9 at 7° from the normal to the ab plane, with a harmonic mean of 31.5."]}, "run_times": {"this_property": ["r²SCAN+rVV10 single point with band energies, 17 runs (12 atoms, 135 k-points): from 18 s (bands at 58 k-points) to 2.1 min (bands at 1,415 k-points) on 16 vCPUs, summing to 21 min.", "BoltzTraP2, band interpolation and Boltzmann transport, 5 runs (12 atoms, 5 bands): from 3 s (58 irreducible k-points) to 39 s (2,799 irreducible k-points) on 4 vCPUs (Intel Xeon), summing to 55 s.", "BoltzTraP2, band interpolation and Boltzmann transport (12 atoms, 5 bands, 8,493 irreducible k-points): 3.1 min on 32 vCPUs (AMD EPYC).", "Together these used 7.4 vCPU-hours."]}}